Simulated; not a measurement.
{"formula": "C19H11NO3", "space_group": "P-1", "property": "refractive index and optical absorption", "method": {"name": "r²SCAN+rVV10 by independent particles, moved to HSE06's gap, without excitons, local fields, phonons or spin–orbit coupling", "program": "dft", "known_error": "In our tests on three crystals of molecules or rare-gas atoms the refractive index was 6 to 9% too high, partly because their relaxed cells are denser than the measured ones."}, "notes": ["Local fields, which are strong in a molecule or a molecular ion, would lower the index most along its bonds, and can halve the birefringence, though they hardly changed a carbonate's.", "The onsets rest on HSE06's gap, which is too narrow in such crystals, and leave out excitons, which lower a real edge and so take back much of that error, or reverse it. In our two tests, that gap lay 0.3 and 0.4 eV above the measured edge of absorption.", "Coordinates of k are in the reciprocal axes of the conventional cell.", "The remaining notes are on the crystal's structure and ground state.", "In a crystal of molecules, the gap in r²SCAN+rVV10 was typically 35 to 45% narrower than by G₀W₀ in our tests."], "structure": {"cell": {"a": 7.094, "b": 9.607, "c": 10.305, "alpha": 70.12, "beta": 83.72, "gamma": 77.84}, "sites": [["C", "2i", 0.0638, 0.4459, 0.2974], ["C", "2i", 0.1271, 0.4692, 0.1604], ["C", "2i", 0.1581, 0.1008, 0.0782], ["C", "2i", 0.1697, 0.9626, 0.3269], ["C", "2i", 0.1766, 0.3442, 0.405], ["C", "2i", 0.1965, 0.106, 0.944], ["C", "2i", 0.2118, 0.9653, 0.1892], ["C", "2i", 0.2167, 0.832, 0.4354], ["C", "2i", 0.2897, 0.9735, 0.9179], ["C", "2i", 0.3044, 0.3867, 0.1349], ["C", "2i", 0.3058, 0.6976, 0.4102], ["C", "2i", 0.3069, 0.8285, 0.1641], ["C", "2i", 0.3344, 0.9514, 0.7845], ["C", "2i", 0.3442, 0.8386, 0.0239], ["C", "2i", 0.3502, 0.6952, 0.2777], ["C", "2i", 0.3571, 0.2649, 0.3789], ["C", "2i", 0.3933, 0.3732, 0.0027], ["C", "2i", 0.3972, 0.779, 0.8168], ["C", "2i", 0.4178, 0.2872, 0.2424], ["H", "2i", 0.0396, 0.5476, 0.0768], ["H", "2i", 0.0756, 0.4933, 0.6796], ["H", "2i", 0.0801, 0.1982, 0.1041], ["H", "2i", 0.0987, 0.0662, 0.3452], ["H", "2i", 0.1228, 0.3241, 0.5112], ["H", "2i", 0.156, 0.208, 0.8579], ["H", "2i", 0.186, 0.8317, 0.5409], ["H", "2i", 0.257, 0.6244, 0.8189], ["H", "2i", 0.3401, 0.5946, 0.4967], ["H", "2i", 0.4193, 0.5919, 0.2589], ["H", "2i", 0.4418, 0.1851, 0.463], ["O", "2i", 0.2344, 0.7352, 0.7878], ["O", "2i", 0.3126, 0.042, 0.6696], ["O", "2i", 0.3242, 0.4304, 0.8882], ["N", "2i", 0.4308, 0.7241, 0.9677]], "relaxed_in": "r²SCAN+rVV10", "starting_structure": "a measured one from the Crystallography Open Database"}, "values": {"refractive_index_at_long_wavelengths": 1.95, "electronic_permittivity": 3.81, "refractive_index_at_589_nm": 2.08, "refractive_index_at_589_nm_by_polarisation": {"at 29° from a": 1.62, "at 41° from b": 2.16, "perpendicular to the ab plane": 2.39}, "birefringence_at_long_wavelengths": 0.617, "birefringence_at_589_nm": 0.771, "abbe_number": 7.5, "onset_of_direct_absorption_at_1_per_μm_eV": 2.92, "onset_above_band_gap_eV": 0.08, "onset_of_direct_absorption_at_10_per_μm_eV": 3.03, "direct_absorption_at_589_nm_per_μm": 0, "efficiency_of_an_ideal_solar_cell_0.5_μm_thick_by_direct_absorption_percent": 5.4}, "ground_state": {"method": "r²SCAN+rVV10", "program": "dft", "energy_above_hull_meV_per_atom": 221, "magnetic_order": "none"}, "notes_on_the_results": {"notes": ["Every transition is moved up by 0.66 eV, which makes the least direct gap 2.90 eV, as in HSE06. The band gap in HSE06 is 2.83 eV, and without phonons nothing is absorbed between the two.", "The transition across r²SCAN+rVV10's least direct gap, at a point near k = (0.02, 0.09, 0.23), is weak: its Kane energy 2|p|²/m is 0.04 eV, as a mean over polarisations. The first transition at that point whose mean Kane energy is 1 eV or more lies 1.26 eV higher.", "Some polarisation reaches 1 per μm at 2.90 eV, and at 3.97 eV all of them do, a spread of 1.07 eV. The first polarisation lies at 38° from b and the last at 28° from b, 66° apart.", "Up to 10 eV, the mean ε₂, smoothed by 0.1 eV, has 5 peaks, of which the lowest in energy and the most prominent are 2.9 at 3.3 eV, 6.1 at 4.4 eV, 3.6 at 5.4 eV and 1.6 at 7.6 eV.", "Sunlight (AM1.5G) offers 2.8 mA/cm² above the band gap of 2.83 eV, of which a film 500 nm thick on a mirror, with no reflection at its front, absorbs 2.3 by direct transitions. With only the radiative loss of a perfect absorber with that gap, a film's efficiency would be 5.4%.", "The remaining notes are on the crystal's structure and ground state.", "Its volume ends 6% smaller than in the measured structure from which it began. The calculation leaves out thermal and zero-point expansion."]}, "run_times": {"this_property": ["HSE06 single point with band energies (68 atoms, 18 k-points, bands at 8 k-points): 27 s on 32 vCPUs (AMD EPYC).", "r²SCAN+rVV10 single point with independent-particle optics (68 atoms, 36 k-points, 270 bands, k·p interpolation between the k-points): 60 s on 16 vCPUs (Intel Xeon).", "r²SCAN+rVV10 single point with independent-particle optics (68 atoms, 36 k-points, 1 k-point for the optics, 87 empty bands): 48 s on 16 vCPUs (AMD EPYC).", "Together these used 43 vCPU-minutes."]}}